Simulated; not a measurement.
{"property": "XPS core-level shifts at a defect", "host": "bulk 2H-WSe₂", "formula": "WSe2", "space_group": "P6_3/mmc", "defect": "O on a site of Se next to a vacancy of W", "symbol": "O_Se–v_W(-2)", "charge": -2, "series": ["Core-level shifts of O in bulk 2H-WSe₂", "Core-level shifts of the host's atoms around a guest on a site of Se next to a vacancy of W in bulk 2H-WSe₂"], "method": "Every value is calculated by DFT, and not measured, in the plane-wave PAW program VASP 6.6.1. The cell has 120 sites, on the measured lattice (Schutte et al., Journal of Solid State Chemistry, 1987, doi:10.1016/0022-4596(87)90057-0), with one mean-value k-point, a cutoff of 410 eV and the PAW files O, Se_GW and W_sv. The start is the lowest state of this charge in an earlier search of many sites, shapes and spins, in r²SCAN and HSE06. Its relaxation is in the meta-GGA r²SCAN, as a closed shell. That state's bonds, charges and core levels are used to choose at most three atoms, within 5.5 Å of the defect. On that structure, r²SCAN, the screened hybrid HSE06 and the GGA PBEsol give each one's binding energy as the difference of two total energies (ΔSCF), without and with a whole core hole. Its electron leaves the cell, the valence electrons relax, and the atoms and the other core electrons are held. The hole has no spin, and there is no spin–orbit coupling. Such an energy holds a constant of the PAW file, so only its shift is given, from a reference in the same supercell. Our own code aligns each cell with the perfect one by its far atoms' core levels, and takes out the potential of a charged defect's images, as Kumagai and Oba's point charges (Phys. Rev. B 89, 195205) in the crystal's calculated static permittivity. Bader charges are from critic2, with the smooth valence density summed in the whole density's basins, so they can differ from all-electron ones. The warm-ups start from neutral atoms' density, which in a charged cell draws a harmless warning from VASP's mixer (BRMIX).", "definitions": "A positive shift is to a higher binding energy. It's that between two peaks of one sample, with one Fermi level, in the limit of few defects. A defect that moves the Fermi level also moves all the peaks together, which isn't counted. A charged defect's own potential is counted, with no screening by free carriers or by a nearby defect of the other sign. The initial-state part is from the Kohn–Sham core level in the ground state, and the screening part is the rest, which is negative where the electrons screen the hole better than at the reference. The final state is the one that an SCF with a closed shell reached, and there are no satellites, widths or intensities. Few atoms lie beside a dilute defect, so a shift doesn't show that its peak could be seen. A small v is a vacancy.", "lab_check": "This method missed its lab check, whose mark was a mean miss of 25%. On 36 shifts of a host's atom with one or two known bonds changed, r²SCAN's mean miss was 0.63 eV, or 56% of the measured shifts' mean size (59% in HSE06 and 52% in PBEsol). Of the 34 that were measured at 0.3 eV or more, it gave 33 the right sign and 1 almost no shift, but it gave the smaller shift of Si–H in silicon the wrong sign. All are lines of O, C, Si, Ge or As, so no metal's line was checked, and none was measured at a lone defect in a bulk crystal. They are of the same bond at a surface, at an interface or in a film, where its strain, screening and charge differ. Our shift was too large in 13 of the 14 where our defect was charged (mostly O–H), and too small in 15 of the 22 where it was neutral. On 6 shifts between two forms of a guest, mostly in heavily doped or implanted samples, r²SCAN's mean miss was 2.55 eV (89%), with every sign right. Most of that miss is from two shifts in SiO₂ between forms of opposite charge, which it made about 2.5 times too large.", "known_error": "In our tests in r²SCAN, a cell about twice as large moved 35 shifts at 16 charged defects by a mean 0.02 eV (1.5% of their mean size) and at most 0.08, and 12 shifts at 6 neutral ones by a mean 0.04 eV (6%) and at most 0.15, at a deep defect in silicon. A cutoff of 600 eV with harder PAW files for the light elements moved 20 shifts by a mean 0.01 eV (0.7%). Like atoms' core levels in the perfect cells differ by up to 0.04 eV, and mostly by under 0.01, so a shift of under 0.1 eV means little. Searching 61 defects again, with three times the random moves, found a lower state at 7 of their 183 stable charges (4%).", "notes": ["In the search for starts, another spin was too close to this closed shell to tell which is lower."], "lines": [{"line": "O 1s", "atom": "O1", "which": "the defect's own O", "neighbours_in_r²SCAN": "2 W at 1.95 to 1.97 Å", "Bader_charge_in_r²SCAN_e": -1.02, "against": "the line of O_Se(0) in the same crystal", "note": "With the hole the lowest empty level lies only 0.14 eV in PBEsol above the highest filled one, at this k-point. So some charge may have fallen towards that hole, or another final state may lie close by, and this shift is less sure.", "shift_eV": {"r²SCAN": -1.74, "HSE06": -1.81, "PBEsol": -1.74}, "agreement_between_methods": "The three methods agree on the sign. They span 0.07 eV, or 4% of their mean size.", "parts_in_r²SCAN_eV": {"initial_state": -1.55, "screening": -0.19}, "alignment_and_images_included_in_r²SCAN_eV": -0.61, "reference_sites_in_r²SCAN": [{"neighbours": "3 W at 2.07 to 2.08 Å", "Bader_charge_e": -1.11}]}, {"line": "W 4f", "atom": "W2", "which": "the W whose bonds the defect changes most, or one of several such, which is on or near a site of its own, 2.0 Å from the nearest part of the defect", "neighbours_in_r²SCAN": "1 O at 1.95 Å and 5 Se at 2.49 to 2.57 Å", "Bader_charge_in_r²SCAN_e": 1.47, "against": "the line of W in the perfect crystal", "no_value": {"r²SCAN": "With the core hole, a level was partly filled."}}, {"line": "Se 3d", "atom": "Se5", "which": "the Se whose bonds the defect changes most, or one of several such, which is on or near a site of its own, 2.5 Å from the nearest part of the defect", "neighbours_in_r²SCAN": "2 W at 2.47 to 2.52 Å", "Bader_charge_in_r²SCAN_e": -0.53, "against": "the line of Se in the perfect crystal", "shift_eV": {"r²SCAN": -1.81, "HSE06": -1.88, "PBEsol": -1.7}, "agreement_between_methods": "The three methods agree on the sign. They span 0.18 eV, or 10% of their mean size.", "parts_in_r²SCAN_eV": {"initial_state": -1.51, "screening": -0.3}, "alignment_and_images_included_in_r²SCAN_eV": -0.65, "reference_sites_in_r²SCAN": [{"neighbours": "3 W at 2.52 to 2.53 Å", "Bader_charge_e": -0.55}]}], "structure_in_r²SCAN": {"shape": "One O lies 0.74 Å from a 3-fold site of Se, with 2 W at 1.95 to 1.97 Å. A 6-fold site of W is empty, 2.42 Å from the O.", "largest_force_eV_per_Å": 0.03, "triplet_above_the_closed_shell_at_this_structure_and_k_point_eV": 0.2, "nearest_and_most_shifted_atoms": {"columns": "atom, x, y and z (Å from the defect's middle), Bader charge (e), and initial-state shift (eV; O 1s, Se 3d and W 4f) from its own site in the perfect crystal, or for one of the defect's own atoms from its reference", "rows": ["O1 -0.957 0.551 -0.499 -1.02 -1.55", "W2 -0.836 2.185 0.564 +1.47 -0.08", "W3 -2.307 -0.411 0.555 +1.46 -0.10", "Se4 0.972 -2.369 2.077 -0.51 -1.34", "Se5 0.963 -2.399 -1.156 -0.53 -1.51", "Se6 2.578 0.382 -1.131 -0.53 -1.49", "Se7 2.619 0.394 2.124 -0.52 -1.44", "Se8 -0.824 0.490 2.382 -0.55 -1.50", "Se9 -3.960 0.427 -1.156 -0.56 -0.52", "Se10 -2.353 3.219 -1.166 -0.56 -0.54", "Se11 0.898 3.069 -1.108 -0.59 -0.68", "Se12 -2.230 -2.314 -1.132 -0.58 -0.62", "W13 -0.597 -3.404 0.481 +1.14 -0.71", "W14 2.622 -3.375 0.466 +1.12 -0.82", "W15 2.707 2.228 0.487 +1.16 -0.67", "W16 4.268 -0.584 0.473 +1.13 -0.79"]}, "references": {"O_Se(0)": "One O lies 0.66 Å from a 3-fold site of Se, with 3 W at 2.07 to 2.08 Å."}, "primitive_cell_Å": ["3.2820 0.0000 0.0000", "-1.6410 2.8423 0.0000", "0.0000 0.0000 12.9600"], "supercell_matrix": [[0, -4, 0], [1, 0, 1], [-5, -3, 0]], "nearest_image_Å": 13.1}, "run_times": ["r²SCAN relaxation in VASP, with core levels and a triplet's single point, 2 runs (119 to 120 atoms): 1,426 to 1,758 s each on 16 vCPUs (AMD EPYC, Intel Xeon).", "r²SCAN relaxation of the perfect cell in VASP, with core levels (120 atoms): 370 s on 16 vCPUs (AMD EPYC).", "r²SCAN single point in VASP, and its Bader charges in critic2, 3 runs (119 to 120 atoms): 210 to 467 s each on 16 vCPUs (AMD EPYC).", "r²SCAN single points without a core hole and with each, in VASP, from a semilocal warm-up, 4 runs (119 to 120 atoms): 306 to 889 s each on 16 vCPUs (AMD EPYC, Intel Xeon).", "HSE06 single point without a core hole, in VASP, from a semilocal warm-up, 3 runs (119 to 120 atoms): 1,055 to 1,777 s each on 16 vCPUs (AMD EPYC, Intel Xeon).", "HSE06 single point with a core hole, in VASP, from a semilocal warm-up, 4 runs (119 to 120 atoms): 1,218 to 1,933 s each on 16 vCPUs (AMD EPYC, Intel Xeon).", "PBEsol single points without a core hole and with each, in VASP, from a semilocal warm-up, 3 runs (119 to 120 atoms): 198 to 689 s each on 16 vCPUs (AMD EPYC, Intel Xeon).", "PBEsol single point without a core hole, in VASP, from a semilocal warm-up (120 atoms): 175 s on 16 vCPUs (AMD EPYC)."]}